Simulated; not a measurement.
{"formula": "Na2SrP4O12", "space_group": "P4/nbm", "property": "Seebeck coefficient against doping and temperature", "of": {"carriers": "holes"}, "method": {"name": "Boltzmann equation at a constant relaxation time, on HSE06's bands with spin–orbit coupling, as our own script fitted them to its levels and r²SCAN's", "program": "The DFT code and BoltzTraP2 26.3.1", "known_error": "In our only tests with gaps over 1 eV in r²SCAN, on three oxides and TiCoSb, whose gaps reach 2.2 eV, it fell short of all 14 measured coefficients, typically by a third. Our checks add no k-points between the lines that a note describes, so a value can occasionally be off by several times what they show, above all where many bands cross near an edge, as in a supercell."}, "notes": ["Each mass is that of one parabolic band with as many holes and the same conductivity or Seebeck coefficient.", "The values without an axis are for grains of all orientations side by side.", "While one sign of carrier conducts, the coefficient depends on how the relaxation time changes with energy, and not on its length. The second set of values has scattering in proportion to the density of states, which in doped crystals missed measurements by more, nearly always falling short, and sometimes had the wrong sign.", "Doping only moves the Fermi level in the static crystal's bands, which is crude at 10²¹ per cm³. Phonon drag and polarons are left out, and whether the crystal can be so doped or so heated isn't calculated.", "The remaining notes are on the crystal's structure and ground state.", "The gap in r²SCAN is typically 20 to 30% too narrow, by our tests."], "caution": "Some of these results are doubtful; see the notes after them.", "values": {"net_doping_per_cm3": [1e+18, 1e+19, 1e+20, 1e+21], "seebeck_coefficient_microvolt_per_K": {"300 K": [579, 382, 193, 49], "600 K": [682, 484, 290, 119], "900 K": [760, 562, 365, 182]}, "seebeck_coefficient_with_scattering_by_density_of_states_microvolt_per_K": {"300 K": [522, 325, 137, -16], "600 K": [618, 419, 223, 42], "900 K": [688, 490, 292, 102]}, "seebeck_coefficient_by_axis_microvolt_per_K": {"a": {"300 K": [570, 372, 181, 8], "600 K": [658, 460, 264, 86], "900 K": [737, 538, 342, 160]}, "c": {"300 K": [592, 395, 208, 80], "600 K": [707, 509, 314, 143], "900 K": [779, 581, 384, 198]}}, "conductivity_over_relaxation_time_1e18_per_ohm_m_s": {"300 K": [0.012, 0.12, 1.1, 6.3], "600 K": [0.0066, 0.066, 0.63, 4.2], "900 K": [0.0035, 0.035, 0.34, 2.7]}, "conductivity_over_relaxation_time_by_axis_1e18_per_ohm_m_s": {"a": {"300 K": [0.01, 0.1, 0.94, 4.1], "600 K": [0.005, 0.049, 0.46, 2.6], "900 K": [0.0023, 0.023, 0.22, 1.6]}, "c": {"300 K": [0.015, 0.15, 1.5, 11], "600 K": [0.01, 0.1, 0.96, 7.4], "900 K": [0.0059, 0.059, 0.58, 4.9]}}, "fermi_level_below_the_valence_band_top_eV": {"300 K": [-0.11, -0.05, 0.02, 0.13], "600 K": [-0.3, -0.18, -0.06, 0.08], "900 K": [-0.53, -0.35, -0.17, 0.02]}, "conductivity_mass_in_electron_masses": {"300 K": [2.4, 2.4, 2.5, 4.5], "600 K": [4.2, 4.3, 4.5, 6.7], "900 K": [8.0, 8.0, 8.2, 10]}, "seebeck_mass_in_electron_masses": {"300 K": [1.9, 1.9, 1.9, 1.7], "600 K": [2.2, 2.2, 2.2, 2.2], "900 K": [2.6, 2.6, 2.6, 2.7]}, "highest_power_factor_over_relaxation_time_1e10_W_per_m_K2_s": {"300 K": 4.3, "600 K": 7.0, "900 K": 9.0}, "doping_at_that_power_factor_per_cm3": {"300 K": 2e+20, "600 K": 4e+20, "900 K": 1e+21}, "seebeck_coefficient_at_that_power_factor_microvolt_per_K": {"300 K": 162, "600 K": 181, "900 K": 182}, "gap_of_these_bands_eV": 7.45}, "structure": {"origin_choice": 2, "cell": {"a": 9.846, "c": 4.996}, "sites": [["Na", "4e", 0, 0, 0], ["Sr", "2a", 0.25, 0.25, 0], ["P", "8l", 0.5374, 0.25, 0.5], ["O", "8m", 0.1402, 0.8598, 0.3686], ["O", "16n", 0.0368, 0.1879, 0.272]], "relaxed_in": "r²SCAN", "starting_structure": "a measured one from the Crystallography Open Database"}, "ground_state": {"method": "r²SCAN", "program": "dft", "energy_above_hull_meV_per_atom": 0, "magnetic_order": "none"}, "notes_on_the_results": {"notes": ["The bands are r²SCAN's, corrected by a fit to HSE06's own levels at 35 k-points. Near the edges the fit misses a point that is left out of it by about 1 meV, on average.", "The bands have a gap of 7.45 eV, against a gap of 6.30 eV in r²SCAN with spin–orbit coupling.", "Within 0.3 eV of their top, the valence bands have maxima at Γ (one valley), at A (one valley, 0.25 eV lower), at a point near k = (0, 0, 0.26) (2 valleys, shared by 2 bands, 0.27 eV lower), at R (2 valleys, 0.29 eV lower) and further off at other points. Here k is in the reciprocal axes of the conventional cell. Valleys with a barrier of under 15 meV between them count as one. Where two bands cross, the interpolation can make the crossing look like a valley.", "The sums count the calculated bands' states within 1.2 eV of the band edges, with BoltzTraP2's limit on the Fermi function's argument (fd._FD_XMAX) set to 60. For the second set, our script finds the mean squared velocity at each energy in bins of 0.005 meV, on up to eight randomly shifted k-meshes.", "BoltzTraP2 interpolated the bands from 314 k-points that symmetry leaves distinct, and misses further points near the edges by about 1 meV. The crystal's lattice planes lie up to 9.8 Å apart, so each k-point near a band edge was put on a line of 16 across the zone, at right angles to those planes. As a check, the sums were repeated with lines of half as many, with other random shifts. That changes the given tables of Seebeck coefficients and conductivities by 1% or less, with a coefficient's size taken as at least 86 μV/K and at most 500.", "The highest power factor is sought among the dopings of 10¹⁷ to 10²¹ per cm³ that give the coefficient the carriers' own sign, and leave the Fermi level within 0.5 eV of the gap. At 900 K it is still rising at one of those limits."]}, "run_times": {"this_property": ["r²SCAN+SOC single point with band energies, 4 runs (38 atoms, 24 k-points): from 17 s (bands at 5 k-points) to 83 s (bands at 41 k-points) on 16 vCPUs (Intel Xeon), summing to 3.2 min.", "Gaussian-process model of a hybrid's correction to the bands, 3 runs: 2 s each on 4 vCPUs, summing to 6 s.", "HSE06+SOC single point with band energies, 5 runs (38 atoms, 8 k-points, bands at 6 k-points, light settings): 2.1 to 3.8 min each on 32 vCPUs (Intel Xeon), summing to 14 min.", "r²SCAN+SOC single point with band energies, 4 runs (38 atoms, 24 k-points): from 83 s to 3.5 min (both of those: bands at 66 k-points) on 16 vCPUs (Intel Xeon), summing to 8.4 min.", "BoltzTraP2, band interpolation and Boltzmann transport, 2 runs (38 atoms, 24 bands): 56 s (314 irreducible k-points) and 57 s (158 irreducible k-points) on 4 vCPUs (AMD EPYC).", "BoltzTraP2, band interpolation and search for valleys (38 atoms, 24 bands, 58 irreducible k-points): 5 s on 4 vCPUs (AMD EPYC).", "Together these used 11 vCPU-hours."]}}